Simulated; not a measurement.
{"series": "Guests making the same hops into vacancies of amorphous Ta₃₉Al₁₄N₄₇, in which only the guest changes", "guest": "W", "host": "amorphous Ta₃₉Al₁₄N₄₇", "what": "One W atom on a site of Ta, hopping into a vacancy of that site's element beside it. A real glass needn't diffuse by vacancies, which can close up, above all when it's warm.", "method": "Plane-wave PAW DFT in our DFT code, in neutral cells at the host's own lattice, with a Gaussian smearing of 0.1 eV and no vibrational terms. r²SCAN relaxed the atoms to about 0.025 eV/Å, and ran climbing-image elastic bands to 0.06, at the one k-point (¼, ¼, ¼) and without the program's default test that a top has only one unstable direction. Its energies are single points with a search for lower electronic states, on a shifted 2×2×2 mesh, with a smooth cutoff centred on 510 eV, and are extrapolated to no smearing. PBEsol and RPBE have the same structures, scaled to the host's volume in that functional, with no relaxation or search of their own, so a very low barrier can come out negative. They start from r²SCAN's state, or for a foreign guest from V to Ni afresh, with a moment on it.", "search": "The learned potential PET-MAD-S 1.6 tried 24 random vacancies, each with up to three of its nearest like atoms. 22 stayed open at both ends of a hop with a barrier, and each took its easiest such hop. r²SCAN ran 12 of them for the host's own atom, and these are among those that it confirmed. So they aren't a fair sample of all its sites, and probably favour that atom over a guest. A guest starts from that atom's band. The potential also relaxed three bowed paths for it, and r²SCAN ran the lowest that went another way, if that was about as low. Other neighbours' hops, and the vacancy's way back round the guest, weren't tried.", "definitions": "The substitution energy is that of exchanging a host atom for the guest, with both elements as reservoirs. It and the binding count from any lower state to which the host relaxed once its atom was put back (host_settled_by_eV). A vacancy's formation energy is against its own element too. The binding is positive where the guest makes the vacancy cheaper to form. The barrier is the path's top over its start. The activation over the host's own atom is the guest's barrier, less that atom's on the same hop and less the binding. An element's reference is its crystal, relaxed in each functional: body-centred cubic W; body-centred cubic Ta. A rate is (kT/h) exp(−barrier/kT), with that prefactor assumed, for a guest that is already at the start. It ignores the hop back, and so is no rate of diffusion. Neighbours lie within 0.45 Å of the sum of the two covalent radii. Charges and volumes are Bader's, and are null where the program warned of unstable basins at or beside the guest, and for Be, whose charges proved erratic. Moments are Hirshfeld's, and in a host that is otherwise no magnet a small one on the cell alone may be an artefact. atoms_near lists those within 3.6 Å of the guest, by their x, y and z from it in Å. band is at the one k-point, and gives each image's distance of the guest from its start in Å, and its energy in eV. Of the other bands, an unfinished one was usually stopped as too high, so its top is no saddle, and one to no well ends under 0.05 eV below its top. band's_warnings are the program's own codes. estimated_change_at_a_relaxed_volume_eV comes from the pressures and the bulk modulus, and isn't included in any value.", "lab_check": "This sort of host hasn't been checked. In metallic glasses, changes between guests in the main method's mean activation over the host's own atom missed those in measured activation energies of diffusion by 105% of their size.", "known_errors": "Sites differ, and one guest's barriers in one host scatter by a median 60% of their mean. A missed path leaves a barrier too high. Twice as many bowed paths from another seed moved 48 barriers by a mean of 0.000 eV (0.0% of their mean size). Going from the one k-point to the mesh moved 1309 barriers of voids and vacancies by a mean of 0.05 eV (5% of their mean size), and a 3×3×3 mesh then moved 16 voids' barriers by a mean of 0.02 eV (1% of their mean size). VASP's r²SCAN, on the same structures, differed from 23 barriers by a mean of 0.005 eV (0.5% of their mean size). The test of a top's order left 13 voids' barriers unchanged, 12 of them in metallic glasses. Three more, in trial cells of nitrides, gave no comparison, as the repeat found a lower start. No larger cell was tried.", "the_host": {"cells": "3 periodic cells with no surface, chosen from four or five for a low energy and no strong Bragg peak, though so small a cell can be partly ordered or demixed. Learned potentials quenched them from the melt (NEP89, under 1 GPa, at about 500 and 600 K/ps; PET-MAD-S 1.6 at about 200 K/ps), with springs to keep hot anions from pairing. The learned PET-MAD-S 1.6 annealed each briefly and kept whichever of 430 or more local disturbances, swaps of unlike atoms among them, lowered it, and r²SCAN relaxed it to about zero stress. Such a glass can still settle further, and a deposited film can be more porous, less pure or crystalline.", "atoms_in_a_cell": {"Al": 16, "N": 52, "Ta": 44}, "in_r²SCAN_without_spin": {"density_g_cm3": 11.05, "one_cell's_rough_bulk_modulus_GPa": 220, "states_at_the_Fermi_level_per_eV_and_atom": 0.23}}, "over_the_hops": {"on_Ta_sites": {"substitution_energy_eV": {"count": 4, "mean": {"r²SCAN": 1.63, "PBEsol": 1.48, "RPBE": 1.48}, "r²SCAN's_range": [1.3, 2.05], "r²SCAN's_standard_error": 0.16, "methods'_agreement_beyond_0.05_eV": {"on_each_member's_sign": {"agree": 4, "disagree": 0}, "on_each_pair's_order": {"agree": 6, "disagree": 0}}}, "binding_to_the_vacancy_eV": {"count": 4, "mean": {"r²SCAN": -0.12, "PBEsol": -0.06, "RPBE": -0.09}, "r²SCAN's_range": [-0.26, -0.03], "r²SCAN's_standard_error": 0.05, "methods'_agreement_beyond_0.05_eV": {"on_each_member's_sign": {"agree": 2, "disagree": 0, "too_close_to_tell": 2}, "on_each_pair's_order": {"agree": 4, "disagree": 0, "too_close_to_tell": 2}}}, "barrier_eV": {"count": 4, "mean": {"r²SCAN": 1.51, "PBEsol": 1.58, "RPBE": 1.43}, "r²SCAN's_range": [0.83, 2.22], "r²SCAN's_standard_error": 0.29, "methods'_agreement_beyond_0.05_eV": {"on_each_member's_sign": {"agree": 4, "disagree": 0}, "on_each_pair's_order": {"agree": 6, "disagree": 0}}}, "activation_over_the_host's_own_atom_eV": {"count": 4, "mean": {"r²SCAN": 0.17, "PBEsol": 0.13, "RPBE": 0.08}, "r²SCAN's_range": [-0.38, 0.84], "r²SCAN's_standard_error": 0.28, "methods'_agreement_beyond_0.05_eV": {"on_each_member's_sign": {"agree": 4, "disagree": 0}, "on_each_pair's_order": {"agree": 5, "disagree": 1}}}}}, "hops": [{"hop": 1, "cell": 1, "between_sites_of": "Ta", "barrier_eV": {"r²SCAN": 2.22, "PBEsol": 2.27, "RPBE": 2.28}, "end_over_start_eV": {"r²SCAN": -0.26, "PBEsol": -0.22, "RPBE": -0.17}, "substitution_energy_eV": {"r²SCAN": 1.3, "PBEsol": 1.2, "RPBE": 1.14}, "binding_to_the_vacancy_eV": {"r²SCAN": -0.15, "PBEsol": -0.08, "RPBE": -0.13}, "activation_over_the_host's_own_atom_eV": {"r²SCAN": 0.41, "PBEsol": 0.39, "RPBE": 0.47}, "barrier_of_the_host's_own_atom_eV": {"r²SCAN": 1.95, "PBEsol": 1.96, "RPBE": 1.94}, "vacancy's_formation_energy_with_no_guest_eV": {"r²SCAN": 3.14, "PBEsol": 3.39, "RPBE": 2.72}, "log10_of_the_hop's_rate_per_s": {"100 °C": {"r²SCAN": -17.0, "PBEsol": -17.8, "RPBE": -17.9, "spread": 0.9}, "400 °C": {"r²SCAN": -3.4, "PBEsol": -3.9, "RPBE": -3.9, "spread": 0.5}}, "in_r²SCAN": {"with_no_vacancy": {"distance_from_the_site_Å": 0.2, "neighbours": {"Al": {"count": 1, "shortest_Å": 3.16, "mean_Å": 3.16}, "N": {"count": 3, "shortest_Å": 2.09, "mean_Å": 2.12}, "Ta": {"count": 11, "shortest_Å": 2.83, "mean_Å": 3.08}}, "charge_e": 0.57, "volume_Å³": 16.7, "moment_μB": 0.3, "cell's_moment_μB": 0.4, "moment's_size_in_each_method_μB": {"r²SCAN": 0.3, "PBEsol": 0.0, "RPBE": 0.0}}, "at_the_start": {"neighbours": {"Al": {"count": 1, "shortest_Å": 3.22, "mean_Å": 3.22}, "N": {"count": 3, "shortest_Å": 2.04, "mean_Å": 2.07}, "Ta": {"count": 10, "shortest_Å": 2.92, "mean_Å": 3.09}}, "charge_e": 0.82, "volume_Å³": 17.1, "moment_μB": 0.0, "atoms_near": "N 1.45 -1.32 0.57; N -1.97 0.22 0.62; N 0.66 -0.41 -1.94; Ta -1.71 2.14 1.02; Ta 0.69 2.82 -0.36; Ta 2.87 0.33 0.74; Ta -1.38 -0.22 2.66; Ta -2.63 -1.54 -0.15; Ta -0.41 -2.67 1.43; Ta 0.84 1.94 2.28; N -2.09 -1.22 -2.01; Ta 2.43 -1.48 -1.38; Al 0.72 1.14 -2.93; Ta 1.55 -1.01 2.77; Ta -0.42 -1.98 -2.69; N 2.51 2.41 0.72"}, "at_the_top": {"neighbours": {"Al": {"count": 1, "shortest_Å": 2.75, "mean_Å": 2.75}, "N": {"count": 4, "shortest_Å": 2.03, "mean_Å": 2.21}, "Ta": {"count": 7, "shortest_Å": 2.76, "mean_Å": 3.2}}, "charge_e": 1.01, "volume_Å³": 17.9, "moment_μB": 0.7, "cell's_moment_μB": 0.8, "moment's_size_in_each_method_μB": {"r²SCAN": 0.7, "PBEsol": 0.0, "RPBE": 0.5}, "atoms_near": "N -1.42 -0.17 1.45; N 1.47 -0.86 -1.28; N -1.27 -1.42 -1.12; N -0.26 1.22 -2.13; Al 1.53 0.75 -2.16; Ta 1.30 2.41 0.42; Ta -1.06 1.76 1.90; Ta -1.93 -2.01 0.74; Ta 0.32 -2.41 -1.89; Ta -0.62 -0.72 3.34"}, "moving_most_across_the_top": "the guest", "at_the_end": {"neighbours": {"Al": {"count": 3, "shortest_Å": 2.9, "mean_Å": 3.04}, "N": {"count": 4, "shortest_Å": 2.0, "mean_Å": 2.16}, "Ta": {"count": 8, "shortest_Å": 2.73, "mean_Å": 3.19}}, "charge_e": null, "moment_μB": 0.0}, "jump_Å": 3.0, "neighbours_left_behind": 9, "other_atoms_that_moved_over_1_Å": [], "band": [[0.0, 0.0], [0.1, 0.2], [0.5, 1.31], [1.2, 2.22], [1.8, 1.58], [2.2, 1.38], [2.8, 0.11], [3.0, -0.28]], "moved_with_spin": false, "rise_in_the_cell's_pressure_from_start_to_top_GPa": -0.32, "estimated_change_at_a_relaxed_volume_eV": {"barrier": -0.01}}}, {"hop": 2, "cell": 1, "between_sites_of": "Ta", "barrier_eV": {"r²SCAN": 1.35, "PBEsol": 1.27, "RPBE": 1.21}, "end_over_start_eV": {"r²SCAN": -1.61, "PBEsol": -2.04, "RPBE": -1.52}, "substitution_energy_eV": {"r²SCAN": 1.66, "PBEsol": 1.5, "RPBE": 1.51}, "binding_to_the_vacancy_eV": {"r²SCAN": -0.26, "PBEsol": -0.18, "RPBE": -0.21}, "activation_over_the_host's_own_atom_eV": {"r²SCAN": 0.84, "PBEsol": 0.79, "RPBE": 0.67}, "barrier_of_the_host's_own_atom_eV": {"r²SCAN": 0.77, "PBEsol": 0.67, "RPBE": 0.74}, "vacancy's_formation_energy_with_no_guest_eV": {"r²SCAN": 3.38, "PBEsol": 4.07, "RPBE": 2.87}, "log10_of_the_hop's_rate_per_s": {"100 °C": {"r²SCAN": -5.4, "PBEsol": -4.3, "RPBE": -3.4, "spread": 2.0}, "400 °C": {"r²SCAN": 3.0, "PBEsol": 3.6, "RPBE": 4.1, "spread": 1.1}}, "in_r²SCAN": {"with_no_vacancy": {"distance_from_the_site_Å": 0.0, "neighbours": {"Al": {"count": 2, "shortest_Å": 2.91, "mean_Å": 2.94}, "N": {"count": 5, "shortest_Å": 2.01, "mean_Å": 2.2}, "Ta": {"count": 7, "shortest_Å": 2.82, "mean_Å": 3.03}}, "charge_e": 1.16, "volume_Å³": 14.6, "moment_μB": 0.0}, "at_the_start": {"neighbours": {"Al": {"count": 2, "shortest_Å": 2.91, "mean_Å": 2.94}, "N": {"count": 5, "shortest_Å": 2.03, "mean_Å": 2.13}, "Ta": {"count": 6, "shortest_Å": 2.82, "mean_Å": 3.06}}, "charge_e": 1.53, "volume_Å³": 14.0, "moment_μB": 0.0, "atoms_near": "N 1.03 -0.30 1.72; N -1.71 0.12 1.20; N 0.46 -0.63 -1.95; N -1.51 1.03 -1.26; N 1.66 1.49 -0.11; Ta 0.53 -2.40 1.37; Ta -2.82 -0.41 -0.47; Ta -0.68 -2.31 -1.59; Al -0.37 0.84 -2.76; Al 2.89 0.23 -0.60; Ta -0.69 -0.14 2.95; Ta 1.74 1.70 1.97; N -1.13 2.97 1.55"}, "at_the_top": {"neighbours": {"N": {"count": 4, "shortest_Å": 1.86, "mean_Å": 2.06}, "Ta": {"count": 9, "shortest_Å": 2.66, "mean_Å": 3.26}}, "charge_e": 1.68, "volume_Å³": 14.0, "moment_μB": 0.0, "atoms_near": "N -0.69 1.54 0.79; N -1.31 -1.37 0.75; N -1.02 -0.56 -1.81; N 2.10 -0.02 -0.66; Ta 2.21 0.09 1.48; N 1.56 -2.00 1.23; Ta -0.14 -1.64 2.46; Ta -2.62 -0.04 1.78; N -1.44 2.19 -1.80; Ta -2.39 -1.91 -0.93; Ta 0.88 2.97 0.94; Al 0.22 -0.83 -3.18; N 1.57 1.74 2.48; Ta -2.30 2.53 0.03; Ta -0.48 1.55 3.08; Ta -2.38 0.68 -2.52"}, "moving_most_across_the_top": "the guest", "at_the_end": {"neighbours": {"Al": {"count": 1, "shortest_Å": 2.97, "mean_Å": 2.97}, "N": {"count": 6, "shortest_Å": 1.98, "mean_Å": 2.14}, "Ta": {"count": 5, "shortest_Å": 2.71, "mean_Å": 3.06}}, "charge_e": 2.08, "volume_Å³": 11.6, "moment_μB": 0.0}, "jump_Å": 2.76, "neighbours_left_behind": 9, "other_atoms_that_moved_over_1_Å": [], "band": [[0.0, 0.0], [0.1, 0.22], [0.6, 0.91], [1.1, 0.92], [1.3, 0.86], [1.4, 0.95], [1.7, 1.29], [2.0, 1.18], [2.3, 0.86], [2.8, -1.28], [2.8, -1.61]], "moved_with_spin": false, "rise_in_the_cell's_pressure_from_start_to_top_GPa": 0.35, "estimated_change_at_a_relaxed_volume_eV": {"barrier": -0.01}}}, {"hop": 3, "cell": 2, "between_sites_of": "Ta", "barrier_eV": {"r²SCAN": 0.83, "PBEsol": 1.14, "RPBE": 0.68}, "end_over_start_eV": {"r²SCAN": -1.12, "PBEsol": -0.84, "RPBE": -1.01}, "substitution_energy_eV": {"r²SCAN": 2.05, "PBEsol": 1.89, "RPBE": 1.89}, "binding_to_the_vacancy_eV": {"r²SCAN": -0.03, "PBEsol": 0.09, "RPBE": 0.01}, "activation_over_the_host's_own_atom_eV": {"r²SCAN": -0.2, "PBEsol": -0.36, "RPBE": -0.47}, "barrier_of_the_host's_own_atom_eV": {"r²SCAN": 1.05, "PBEsol": 1.41, "RPBE": 1.13}, "vacancy's_formation_energy_with_no_guest_eV": {"r²SCAN": 2.57, "PBEsol": 2.83, "RPBE": 1.99}, "log10_of_the_hop's_rate_per_s": {"100 °C": {"r²SCAN": 1.7, "PBEsol": -2.5, "RPBE": 3.7, "spread": 6.2}, "400 °C": {"r²SCAN": 7.0, "PBEsol": 4.6, "RPBE": 8.0, "spread": 3.4}}, "in_r²SCAN": {"with_no_vacancy": {"distance_from_the_site_Å": 0.1, "neighbours": {"N": {"count": 6, "shortest_Å": 2.04, "mean_Å": 2.19}, "Ta": {"count": 7, "shortest_Å": 2.77, "mean_Å": 3.09}}, "charge_e": null, "moment_μB": 0.0}, "at_the_start": {"neighbours": {"N": {"count": 6, "shortest_Å": 1.93, "mean_Å": 2.12}, "Ta": {"count": 7, "shortest_Å": 2.89, "mean_Å": 3.22}}, "charge_e": 2.15, "volume_Å³": 12.2, "moment_μB": 0.0, "atoms_near": "N 0.81 -1.50 0.91; N -0.73 0.54 1.73; N 1.92 0.51 -0.75; N -2.06 0.29 -0.51; N 0.02 2.16 -0.64; N 0.13 -0.71 -2.20; Ta 0.03 2.50 1.44; Ta 0.86 1.50 -2.38; Ta -1.93 -0.68 -2.22; Ta 2.13 -1.20 -2.03; Ta -2.09 2.40 -0.90; Ta 2.73 -2.06 0.66; Al 0.16 -3.20 1.53; N 1.71 2.09 2.37"}, "at_the_top": {"neighbours": {"N": {"count": 6, "shortest_Å": 1.93, "mean_Å": 2.2}, "Ta": {"count": 7, "shortest_Å": 2.79, "mean_Å": 3.19}}, "charge_e": 1.92, "volume_Å³": 12.4, "moment_μB": 0.0, "atoms_near": "N -0.37 -1.82 0.53; N -1.92 0.40 0.73; N 0.38 1.69 1.24; N 2.06 -0.49 0.69; N 0.98 0.87 -1.83; N -1.01 -0.59 -2.27; Ta -1.40 2.39 0.32; Ta 1.38 -2.44 -0.29; Ta 2.69 0.55 -0.98; Ta 0.88 -1.26 -2.65; N -1.34 2.38 -1.83; Ta 2.35 1.14 2.23; Ta -0.46 1.27 -3.31; N 2.87 -1.33 -1.71"}, "moving_most_across_the_top": "N, 2.6 Å from the guest", "at_the_end": {"neighbours": {"N": {"count": 5, "shortest_Å": 1.83, "mean_Å": 2.03}, "Ta": {"count": 6, "shortest_Å": 3.03, "mean_Å": 3.23}}, "charge_e": 2.3, "volume_Å³": 11.7, "moment_μB": 0.0}, "jump_Å": 2.9, "neighbours_left_behind": 8, "other_atoms_that_moved_over_1_Å": [], "band": [[0.0, 0.0], [0.5, 0.38], [0.8, 0.39], [1.2, 0.62], [1.6, 0.85], [1.9, 0.03], [1.9, -0.31], [1.9, 0.04], [2.2, 0.22], [2.5, 0.06], [2.9, -1.13]], "moved_with_spin": false, "rise_in_the_cell's_pressure_from_start_to_top_GPa": 1.77, "estimated_change_at_a_relaxed_volume_eV": {"barrier": -0.01}}}, {"hop": 4, "cell": 3, "between_sites_of": "Ta", "barrier_eV": {"r²SCAN": 1.66, "PBEsol": 1.63, "RPBE": 1.56}, "end_over_start_eV": {"r²SCAN": -0.05, "PBEsol": 0.58, "RPBE": 0.02}, "substitution_energy_eV": {"r²SCAN": 1.51, "PBEsol": 1.34, "RPBE": 1.39}, "binding_to_the_vacancy_eV": {"r²SCAN": -0.05, "PBEsol": -0.06, "RPBE": -0.03}, "activation_over_the_host's_own_atom_eV": {"r²SCAN": -0.38, "PBEsol": -0.31, "RPBE": -0.37}, "barrier_of_the_host's_own_atom_eV": {"r²SCAN": 2.09, "PBEsol": 2.01, "RPBE": 1.96}, "vacancy's_formation_energy_with_no_guest_eV": {"r²SCAN": 1.34, "PBEsol": 1.52, "RPBE": 1.1}, "log10_of_the_hop's_rate_per_s": {"100 °C": {"r²SCAN": -9.5, "PBEsol": -9.2, "RPBE": -8.2, "spread": 1.3}, "400 °C": {"r²SCAN": 0.7, "PBEsol": 0.9, "RPBE": 1.5, "spread": 0.8}}, "in_r²SCAN": {"with_no_vacancy": {"distance_from_the_site_Å": 0.1, "neighbours": {"N": {"count": 4, "shortest_Å": 2.09, "mean_Å": 2.12}, "Ta": {"count": 9, "shortest_Å": 2.75, "mean_Å": 3.05}}, "charge_e": null, "moment_μB": 0.0}, "at_the_start": {"neighbours": {"N": {"count": 4, "shortest_Å": 2.0, "mean_Å": 2.11}, "Ta": {"count": 8, "shortest_Å": 2.89, "mean_Å": 3.07}}, "charge_e": 1.05, "volume_Å³": 16.0, "moment_μB": 0.0, "atoms_near": "N -0.47 1.68 0.97; N 0.80 0.90 -1.71; N -1.61 -1.13 0.84; N 0.13 -1.70 -1.40; Ta -2.43 1.51 0.44; Ta 2.02 -0.63 1.99; Ta 2.20 -1.89 -0.53; Ta 2.69 0.86 -0.91; Ta -0.75 -2.90 0.05; Ta 1.26 1.78 2.06; Ta -0.18 -0.62 -3.09; Al -1.07 -1.75 2.66; N 3.48 -0.44 0.57"}, "at_the_top": {"neighbours": {"N": {"count": 2, "shortest_Å": 1.97, "mean_Å": 1.99}, "Ta": {"count": 8, "shortest_Å": 2.81, "mean_Å": 3.05}}, "charge_e": 0.58, "volume_Å³": 20.4, "moment_μB": 0.5, "cell's_moment_μB": 0.5, "moment's_size_in_each_method_μB": {"r²SCAN": 0.5, "PBEsol": 0.0, "RPBE": 0.0}, "atoms_near": "N -0.57 1.14 1.50; N 1.11 -0.79 -1.48; Ta 2.78 -0.05 -0.41; Ta -2.56 0.65 1.01; Ta -1.99 0.56 -2.12; Ta 1.15 0.83 2.63; Ta 1.62 -2.63 -0.43; Ta 1.08 0.81 -2.83; N -0.34 -2.97 -1.10; Ta -0.34 -1.76 -2.68; N 2.65 1.60 1.08; N -1.90 -2.29 1.40; Ta 1.82 -1.59 2.31"}, "moving_most_across_the_top": "the guest", "at_the_end": {"neighbours": {"Al": {"count": 2, "shortest_Å": 2.65, "mean_Å": 2.68}, "N": {"count": 2, "shortest_Å": 2.06, "mean_Å": 2.15}, "Ta": {"count": 8, "shortest_Å": 2.69, "mean_Å": 3.09}}, "charge_e": -0.51, "volume_Å³": 21.6, "moment_μB": 0.0}, "jump_Å": 2.4, "neighbours_left_behind": 5, "other_atoms_that_moved_over_1_Å": [], "band": [[0.0, 0.0], [0.1, 0.22], [0.2, 0.34], [1.1, 1.63], [2.0, 0.77], [2.2, 0.6], [2.3, 0.42], [2.2, 0.36], [2.3, 0.04], [2.4, -0.1], [2.4, -0.1]], "band's_warnings": ["neb_end_point"], "moved_with_spin": false, "rise_in_the_cell's_pressure_from_start_to_top_GPa": 0.45, "estimated_change_at_a_relaxed_volume_eV": {"barrier": 0.02}}}], "run_times": ["r²SCAN relaxations and elastic bands in our DFT code, for a hop into a vacancy, 4 runs (111 atoms): 35 to 70 s each on one H200.", "searches for lower electronic states, and single points in r²SCAN, PBEsol and RPBE, in our DFT code, 7 runs (111 to 112 atoms): 40 to 117 s each on one H200.", "a search for paths on the learned potential PET-MAD-S 1.6, 4 runs (111 atoms): 526 to 632 s each on 4 vCPUs (Intel Xeon).", "r²SCAN relaxations and elastic bands in our DFT code, for a hop into a vacancy, 4 runs (111 atoms): 33 to 61 s each on one H100.", "searches for lower electronic states, and single points in r²SCAN, PBEsol and RPBE, in our DFT code, 8 runs (111 to 112 atoms): 41 to 125 s each on one H100.", "r²SCAN relaxations in our DFT code, of a guest on the host's site, 4 runs (112 atoms): 300 to 598 s each on 8 vCPUs (Intel Xeon).", "r²SCAN relaxation of an element's crystal in our DFT code, 2 runs (1 atoms): 9 to 11 s each on 8 vCPUs (AMD EPYC).", "PBEsol relaxation of an element's crystal in our DFT code, 2 runs (1 atoms): 7 to 8 s each on 8 vCPUs (AMD EPYC).", "RPBE relaxation of an element's crystal in our DFT code, 2 runs (1 atoms): 8 to 9 s each on 8 vCPUs (AMD EPYC)."]}